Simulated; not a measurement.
{"defect": "interstitial F", "stack": "monoclinic HfO₂(010) between TiN(001) electrodes", "series": ["Interstitial F, in a stack of monoclinic HfO₂(010) between TiN(001) electrodes, by its depth", "Interstitial F inside the electrode, for monoclinic HfO₂ between electrodes, by the electrode"], "model": "The clean cell has 288 atoms and an area of 107 Å², with sides of 10.6 and 10.7 Å. It repeats the electrode and the oxide with no vacuum, so it's a shorted capacitor with two interfaces, whose outer planes of metal are 21.5 Å apart. The electrode is 5 atomic planes of rock-salt TiN(001). It's strained by +2.5% and −3.0% in the plane, to fit the oxide, which has r²SCAN's lattice. The oxide has its exact formula, with no further oxygen for the electrode. From interface 1 to 2, its planes of 8 cations have 12, 12, 16, 16, 16, 16, 13 and 11 O atoms before, between and after them. The electrode has drawn O outwards, so that the oxide's outer layers are rebuilt and have O vacancies of their own. The learned potential PET-MAD annealed its faces from 2200 K, with springs that kept the electrode whole and the layers from mixing. r²SCAN took the lowest of 3 such stacks, tried 14 local disturbances on it (none of the last round lowered it by over 0.06 eV), and relaxed its atoms and period. It is one model, and a real interface has many structures. ", "method": "Plane-wave PAW DFT, with waves that fade out about a cutoff of 510 eV and end at 561, a shifted 2×2×1 k-mesh and 0.2 eV of Gaussian smearing, extrapolated to none. The meta-GGA r²SCAN relaxed all the atoms. The screened hybrid HSE06, the meta-GGA LAK and the GGA PBEsol are single points on its structures. Each functional's last run had a search for lower electronic states, and a free spin unless a note says otherwise. A hybrid gives the oxide the widest gap of these, and is the least suited to the metal. The learned potential PET-MAD tried it in 14 voids of this region, and relaxed 30 more starts around the best. r²SCAN relaxed 5 of the resulting forms. Before r²SCAN's lowest form was chosen, another learned potential relaxed 64 distortions of the best so far, and r²SCAN relaxed 3 of the new forms that it gave. The lattice is the clean stack's. Every formation energy includes r²SCAN's step to a 4×4×1 mesh, which is −0.03 eV. The oxide's band edges are its bulk's in the same functional, lined up by the potential at its inner atoms. The cell is neutral, so any charge on the defect comes from the electrodes, whose Fermi level sets it. Every value is for this cell's 9.4 × 10¹³ defects per cm², with no correction to a lone defect. Inside the oxide that density favours smaller charges, lowers a positive defect's levels and raises a negative one's. No value has vibrations or temperature.", "known_errors": "Against 10 measured barriers for electrons, in stacks with stoichiometric interfaces, HSE06 was 1.34 eV off on average (42% of their size), mostly too low. That failed our check, as it did no better between like cases than predicting no change. Against 8 measured barriers for electrons, in stacks with oxidised interfaces, HSE06 was 0.80 eV off on average (25% of their size), mostly too low. That failed our check, as it did no better between like cases than predicting no change. A defect's shift of the barrier had the measured sign in 9 of 9 cases in HSE06, as a median over sites, though 7 of those medians were under 0.1 eV. No formation energy or size of a shift was checked. Where this model's barriers differ from a real gate's, a defect inside the oxide can take another charge there, and its energy differs by about its charge times that. In r²SCAN, doubling the cell's area (at one k-point) lowered the formation energies of charged defects inside the oxide by 0.07 to 0.21 eV in HfO₂ (four cases, averaging 3.5% of their mean size) and by 0.4 to 0.5 eV in SiO₂ (three, 23%). It moved two in amorphous Al₂O₃ by −0.1 and +0.7 eV, the second of which had rebuilt the small cell's glass, and two at an interface by up to 0.06 eV. A harder search, from other random starts, agreed within 0.02 eV in 22 of 23 sampled cases, and lowered one O vacancy in a glass by 1.4 eV (23%). Both used only PET-MAD. Further starts from another learned potential lowered 5 of 50 cases by over 0.1 eV, by a median of 0.4 eV (19%) and up to 4.8, and the method says whether this case had those. No search annealed, so a lower form can still be missed, above all in a glass.", "notes": ["The clean oxide has filled states of its own in its gap, 0.6 eV under the Fermi level in r²SCAN."], "conventions": "A formation energy exchanges atoms with F₂ molecules. Edges and peaks count from the Fermi level, and the near atoms' places from the defect, with z rising through the oxide from interface 1 to 2. The barrier runs from the Fermi level to the oxide's conduction edge. The bands' shift fades towards a far electrode because the two are shorted. The barrier's shift follows that of the bands back to the nearer interface, and a positive one raises the electrode's effective work function.", "formation_energy_eV": {"HSE06": 1.12, "r²SCAN": 0.87, "PBEsol": 0.76}, "shift_of_that_barrier_eV": {"HSE06": 0.0, "LAK": -0.01, "r²SCAN": -0.01, "PBEsol": -0.02}, "agreement_of_the_functionals": {"formation_energy": "the same sign in all, with a spread of 0.36 eV, or 38% of its mean size", "shift_of_the_barrier": "within 0.02 eV of zero in all, with a spread of 0.02 eV"}, "relaxed_structure": {"r²SCAN": {"bonds_angstrom": {"F289": {"Ti65": 2.18, "Ti94": 2.25, "Ti93": 2.25, "Ti87": 2.27, "Ti86": 2.37}}, "new_bonds_between_host_atoms_angstrom": {"N81–N101": 1.4, "N81–Ti105": 2.15, "N81–Ti112": 2.04}, "broken_bonds_angstrom": {"Ti65–N81": 4.33, "N81–Ti87": 3.12, "N81–Ti93": 3.28, "N81–Ti94": 4.16, "Ti86–N101": 2.94}, "largest_move_of_a_host_atom_angstrom": {"within 5 Å": 2.23, "beyond": 0.32}, "near_atoms_angstrom": {"F289": [0.0, 0.0, 0.0], "Ti65": [0.0, 0.06, -2.18], "Ti94": [-0.31, -2.22, 0.16], "Ti93": [2.21, -0.4, 0.17], "Ti87": [-2.21, 0.52, 0.18], "Ti86": [0.33, 2.34, 0.06], "N81": [0.2, 1.53, 1.89], "N61": [-0.31, -2.03, -1.94], "N82": [-2.34, -1.61, 0.14], "N60": [2.04, -0.35, -1.95], "N54": [-2.04, 0.48, -1.96], "Ti113": [-0.03, -0.17, 2.89], "N80": [2.35, 1.72, 0.15], "N53": [0.31, 2.15, -1.98], "N90": [1.75, -2.45, 0.16], "N109": [-0.3, -2.03, 2.26], "N108": [2.02, -0.39, 2.28]}}}, "other_minima_without_the_electronic_search": {"r²SCAN": [{"eV_higher": 0.16, "bonded_to": "four Ti"}, {"eV_higher": 0.2, "bonded_to": "five Ti"}, {"eV_higher": 0.51, "bonded_to": "four Ti"}, {"eV_higher": 1.3, "bonded_to": "four Ti"}]}, "electrons": {"HSE06": {"oxide_edges_nearest_the_defect_in_the_clean_stack_eV": {"valence": -4.67}, "bader_charges": {"F289": -0.88, "Ti65": 1.84, "Ti94": 1.82, "Ti93": 1.83, "Ti87": 1.81, "Ti86": 1.82}, "their_changes_from_the_clean_stack": {"Ti65": -0.02, "Ti94": -0.04, "Ti93": -0.03, "Ti87": -0.04, "Ti86": -0.01}, "spin_on_the_near_atoms_muB": 0.11, "shift_of_the_oxide's_bands_eV_by_distance_from_that_interface": {"5 Å": 0.01, "8 Å": 0.0, "11 Å": 0.01, "14 Å": 0.02, "17 Å": 0.03}}, "LAK": {"oxide_edges_nearest_the_defect_in_the_clean_stack_eV": {"valence": -3.98}, "bader_charges": {"F289": -0.87, "Ti65": 1.86, "Ti94": 1.84, "Ti93": 1.85, "Ti87": 1.83, "Ti86": 1.84}, "their_changes_from_the_clean_stack": {"Ti65": -0.02, "Ti94": -0.04, "Ti93": -0.03, "Ti87": -0.05, "Ti86": -0.02}, "spin_on_the_near_atoms_muB": 0.0, "shift_of_the_oxide's_bands_eV_by_distance_from_that_interface": {"5 Å": 0.0, "8 Å": 0.0, "11 Å": 0.01, "14 Å": 0.02, "17 Å": 0.02}}, "r²SCAN": {"oxide_edges_nearest_the_defect_in_the_clean_stack_eV": {"valence": -3.81}, "bader_charges": {"F289": -0.87, "Ti65": 1.8, "Ti94": 1.78, "Ti93": 1.79, "Ti87": 1.77, "Ti86": 1.78}, "their_changes_from_the_clean_stack": {"Ti65": -0.02, "Ti94": -0.04, "Ti93": -0.03, "Ti87": -0.04, "Ti86": -0.02}, "spin_on_the_near_atoms_muB": 0.0, "shift_of_the_oxide's_bands_eV_by_distance_from_that_interface": {"5 Å": 0.0, "8 Å": 0.0, "11 Å": 0.01, "14 Å": 0.01, "17 Å": 0.02}}, "PBEsol": {"oxide_edges_nearest_the_defect_in_the_clean_stack_eV": {"valence": -3.33}, "bader_charges": {"F289": -0.84, "Ti65": 1.7, "Ti94": 1.68, "Ti93": 1.69, "Ti87": 1.68, "Ti86": 1.68}, "their_changes_from_the_clean_stack": {"Ti65": -0.02, "Ti94": -0.03, "Ti93": -0.02, "Ti87": -0.03, "Ti86": -0.01}, "spin_on_the_near_atoms_muB": 0.0, "shift_of_the_oxide's_bands_eV_by_distance_from_that_interface": {"5 Å": -0.01, "8 Å": -0.01, "11 Å": 0.0, "14 Å": 0.01, "17 Å": 0.02}}}, "run_times": ["survey of an interstitial's places with the learned potential PET-MAD (289 atoms): 91 s on 16 vCPUs (AMD EPYC).", "search of the defect's forms with the learned potential PET-MAD (289 atoms): 356 s on 16 vCPUs (AMD EPYC).", "relaxation with r²SCAN, 10 runs (288 to 289 atoms): 193 to 1,449 s each on 16 vCPUs (AMD EPYC, Intel Xeon, Intel Xeon 6975P-C, Intel Xeon Platinum 8488C).", "single point with r²SCAN, 4 runs (288 to 289 atoms): 371 to 3,026 s each on 32 vCPUs (AMD EPYC, AMD EPYC 9755).", "relaxations with a learned potential, and not DFT (289 atoms): 13 s on one shared H100.", "single point with HSE06 (288 atoms): 215 s on one H200.", "run in the DFT code that needed a larger machine (289 atoms): 4,133 s on 60 vCPUs (AMD EPYC).", "single point with HSE06 (289 atoms): 497 s on one H100.", "single point with LAK, 2 runs (288 to 289 atoms): 1,003 to 1,433 s each on 32 vCPUs (Intel Xeon).", "single point with PBEsol, 2 runs (288 to 289 atoms): 452 to 1,637 s each on 32 vCPUs (AMD EPYC, AMD EPYC 9755)."]}